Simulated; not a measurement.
{"material": "amorphous SiO₂/largely crystalline HfO₂ with an oxide layer of 50% Ga and 50% Nb", "family": "dipole layers between amorphous silica and largely crystalline hafnia", "design": {"dopant": "Ga", "codopant": "Nb", "share": 50}, "added_cations_1e14_per_cm2": {"Ga": 3.63, "Nb": 3.63}, "method": "Learned potentials made this structure. NEP89 quenched the two films, and PET-MAD relaxed them, and then, with every mass set to 25 u, melted the middle of the stack at 5000 K, held it at 3200 K for 4.5 ps, cooled it to 1400 K in 9 ps and then to 100 K, and relaxed it. r²SCAN at 500 eV (PAW, Γ point, dipole correction) then relaxed it for up to 12 steps, towards 0.12 eV/Å. Atoms tagged 0 stayed where the potentials put them, and those tagged 2 moved as one body. The undoped stacks' and crystalline oxides' values were calculated beforehand in the DFT code, with the same PAW files. A threshold shift is the vacuum step of a blank, which is the same stack with a layer of HfO₂, less this stack's.", "check_against_measurements": "This method missed its check: for six elements, differences between mean shifts were 0.32 V off, where 0.25 was allowed and predicting no change gives 0.44. That supports a large change's direction, and not its size. The other quantities are unchecked. No measured shift was compared for Ga. No measured shift was compared for Nb.", "limits": "There is no silicon channel, gate metal or fixed charge, and the layer was put at the interface by hand. The potentials have no explicit long-range electrostatics. PET-MAD's energies favour large dipoles more than r²SCAN's do, so it probably exaggerates differences between layers. The slab's free faces can set its gap. The melt's height is fixed by an assumed volume for each oxide, which the added thickness mostly repeats.", "note": "This is one small glass. Its step scatters from glass to glass by 0.6 to 1.2 V, depending on the layer, so only the mean of many is a prediction. A state's shares are as the DFT code divides it among the atoms, and another division would give other shares.", "zero_of_the_shifts": "The blank only adds HfO₂ to HfO₂, which should shift nothing, yet its vacuum step lies 0.26 ± 0.05 V from that of the stack with no layer, for an unknown cause. So the zero of these shifts is unsure by about that much, and those from the blank were mostly more negative than the measured ones. This layer's mean shift is negative from the blank and positive from the stack with no layer, so the calculation doesn't show which way it moves a threshold.", "threshold_shift_of_all_cells_V": {"mean": -0.053, "standard_error": 0.07, "cells": 127, "mean_from_the_stack_with_no_layer": 0.209}, "r2SCAN": {"vacuum_step_hafnia_less_silica_eV": -0.885, "slab_gap_eV": 3.126, "highest_filled_state_shares": {"Si": 0.0, "O": 0.95, "Hf": 0.04, "Ga": 0.01, "Nb": 0.0}, "lowest_empty_state_shares": {"Si": 0.01, "O": 0.32, "Hf": 0.01, "Ga": 0.01, "Nb": 0.65}, "threshold_shift_V": -0.534, "largest_force_left_eV_per_angstrom": 0.102, "dopants": {"Ga": {"effective_coordination_number": 3.97, "oxygen_bond_angstrom": 1.878, "share_of_its_oxygens_on_Si": 0.07, "share_of_its_oxygens_on_Hf": 0.86}, "Nb": {"effective_coordination_number": 4.34, "oxygen_bond_angstrom": 1.902, "share_of_its_oxygens_on_Si": 0.31, "share_of_its_oxygens_on_Hf": 0.44}}, "Si_O_Si_bridges": 44, "oxygens_on_one_Si": 8, "O_O_bonds": 0}, "structure_from_the_learned_potentials": {"cell_angstrom": [10.5, 10.5, 29.0], "elements": "Si O O Si Si Si Si O O Si Si O Si O O O O O O Si O O Si O O O O Si O Si O Si O O O O O O Si O O O Si O Si O Si Si O Si O Si Si O O Si O O O O O O O Si O Si O O O O O O O O O Hf Hf Hf O O O Hf O Hf O Hf O Hf Hf Hf O O O Hf O O Hf Hf O O Hf Hf O O O Hf O O Hf O O Hf O O O O O Hf Hf O O Hf O O Hf O O Hf Hf O O O O O O O O O O O Hf O O O O O Ga O O O Ga O O O O O Ga Nb Nb O O O O Nb O Ga O Nb", "tags": "000110000011010101110110011001011111011101001111100011011110010010101010121212222212222122112112112121211122111211212122112212222111211211211122111111111111111111111111", "positions_angstrom": [[0.76, 0.581, 5.82], [4.452, 4.374, 7.986], [8.65, 3.185, 6.709], [5.994, 2.48, 12.957], [0.202, 5.593, 9.543], [4.683, 7.5, 6.519], [5.706, 1.906, 5.912], [0.191, 9.733, 6.526], [2.17, 0.05, 5.167], [8.631, 1.666, 6.12], [6.328, 6.572, 10.506], [3.383, 6.091, 9.789], [9.533, 9.768, 7.669], [0.506, 5.132, 13.417], [4.379, 6.017, 5.906], [0.982, 4.991, 10.858], [1.183, 1.844, 6.745], [1.358, 1.544, 10.355], [9.375, 3.382, 12.25], [8.71, 1.92, 12.012], [5.341, 3.475, 5.648], [5.454, 10.176, 9.561], [6.903, 5.517, 13.219], [3.704, 10.429, 7.422], [3.813, 7.754, 7.875], [3.972, 9.969, 11.957], [10.158, 7.078, 10.109], [9.352, 4.511, 7.313], [2.787, 3.875, 6.009], [1.531, 5.71, 12.261], [4.206, 8.718, 5.529], [9.629, 4.309, 13.541], [10.369, 10.107, 8.995], [8.35, 5.211, 13.871], [9.958, 3.289, 14.81], [2.72, 9.476, 14.46], [7.197, 1.58, 5.37], [5.374, 7.86, 10.814], [4.209, 4.731, 9.582], [7.244, 6.215, 11.798], [8.646, 0.603, 7.362], [5.623, 5.129, 10.243], [1.56, 3.396, 6.956], [2.054, 3.38, 8.502], [2.619, 7.122, 8.836], [3.014, 5.516, 12.83], [0.775, 8.118, 10.809], [2.562, 2.467, 9.738], [1.994, 8.32, 9.725], [7.62, 7.162, 7.668], [9.89, 1.242, 5.127], [4.726, 0.668, 8.452], [5.254, 9.481, 11.065], [3.457, 3.608, 10.499], [8.622, 8.436, 7.665], [0.166, 0.415, 10.355], [7.215, 6.892, 9.2], [3.718, 1.445, 9.394], [6.549, 1.564, 14.219], [9.582, 4.357, 8.909], [0.354, 4.46, 6.677], [0.407, 9.622, 11.337], [4.675, 0.869, 5.192], [4.265, 4.461, 6.361], [9.314, 1.214, 10.714], [3.661, 10.243, 5.797], [1.301, 6.184, 8.408], [8.454, 5.859, 7.084], [1.276, 7.307, 12.11], [5.608, 1.663, 7.529], [7.115, 2.164, 11.811], [6.298, 7.531, 6.781], [1.711, 3.286, 19.529], [6.592, 1.544, 23.871], [0.09, 6.909, 18.479], [5.154, 1.543, 22.345], [8.779, 9.58, 16.686], [10.41, 5.038, 22.341], [6.266, 10.292, 22.058], [9.037, 5.037, 23.809], [3.741, 6.798, 21.866], [10.404, 1.542, 22.342], [2.048, 0.118, 18.978], [5.152, 8.544, 22.351], [3.739, 10.296, 21.863], [7.74, 10.291, 23.443], [8.999, 3.283, 21.858], [4.018, 6.734, 19.723], [7.742, 6.791, 23.444], [7.743, 3.288, 23.441], [2.764, 5.545, 18.811], [5.475, 6.741, 18.21], [3.781, 8.548, 23.823], [1.014, 8.74, 18.758], [7.711, 4.176, 16.536], [8.992, 6.793, 21.859], [3.821, 10.145, 19.671], [8.717, 0.151, 19.787], [1.34, 8.543, 23.87], [0.78, 4.916, 16.672], [2.49, 6.793, 23.448], [0.873, 4.987, 18.591], [6.275, 3.291, 22.05], [10.381, 1.323, 20.182], [8.887, 1.17, 16.04], [3.847, 3.285, 19.583], [1.026, 3.29, 22.05], [6.598, 5.039, 23.871], [1.015, 1.759, 18.451], [4.568, 9.464, 17.732], [9.859, 3.165, 18.22], [2.491, 3.291, 23.444], [0.927, 1.854, 16.256], [2.635, 8.293, 19.794], [1.019, 6.793, 22.057], [5.109, 8.587, 20.178], [1.017, 10.294, 22.057], [8.914, 6.905, 19.688], [2.487, 10.294, 23.447], [9.033, 8.543, 23.814], [8.134, 7.816, 17.587], [6.422, 8.577, 18.471], [3.782, 1.543, 23.819], [3.748, 3.289, 21.862], [6.32, 4.851, 17.693], [6.267, 6.794, 22.06], [1.346, 5.04, 23.87], [10.404, 8.544, 22.343], [5.159, 5.04, 22.346], [10.188, 8.605, 20.28], [10.063, 5.048, 20.227], [7.683, 8.555, 20.019], [8.989, 10.294, 21.856], [7.749, 5.151, 19.265], [4.552, 1.454, 20.159], [6.593, 8.542, 23.873], [2.003, 8.673, 16.967], [2.87, 3.776, 14.925], [1.34, 1.546, 23.872], [7.839, 1.884, 19.794], [4.163, 5.449, 14.488], [5.002, 4.374, 16.036], [3.786, 5.042, 23.815], [9.033, 1.538, 23.816], [1.533, 1.23, 13.542], [3.876, 1.244, 15.221], [8.674, 3.535, 19.879], [5.244, 9.528, 14.772], [4.5, 1.954, 12.707], [4.858, 4.998, 20.295], [1.213, 3.64, 15.542], [10.097, 10.222, 18.142], [3.063, 2.438, 17.765], [7.935, 9.209, 14.878], [5.983, 4.101, 13.203], [7.417, 10.296, 17.991], [8.923, 2.923, 16.599], [10.454, 0.92, 14.741], [3.317, 0.592, 13.56], [9.101, 0.964, 13.292], [3.726, 7.043, 15.61], [6.548, 9.802, 12.079], [10.475, 9.757, 15.343], [6.703, 10.16, 13.939], [5.432, 3.325, 18.381], [3.946, 2.826, 16.22], [5.89, 6.409, 14.065], [3.544, 8.821, 16.01]]}, "structure_after_r2SCAN": {"cell_angstrom": [10.5, 10.5, 29.0], "elements": "Si O O Si Si Si Si O O Si Si O Si O O O O O O Si O O Si O O O O Si O Si O Si O O O O O O Si O O O Si O Si O Si Si O Si O Si Si O O Si O O O O O O O Si O Si O O O O O O O O O Hf Hf Hf O O O Hf O Hf O Hf O Hf Hf Hf O O O Hf O O Hf Hf O O Hf Hf O O O Hf O O Hf O O Hf O O O O O Hf Hf O O Hf O O Hf O O Hf Hf O O O O O O O O O O O Hf O O O O O Ga O O O Ga O O O O O Ga Nb Nb O O O O Nb O Ga O Nb", "tags": "000110000011010101110110011001011111011101001111100011011110010010101010121212222212222122112112112121211122111211212122112212222111211211211122111111111111111111111111", "positions_angstrom": [[0.76, 0.581, 5.82], [4.452, 4.374, 7.986], [8.65, 3.185, 6.709], [5.989, 2.421, 12.818], [0.202, 5.589, 9.521], [4.683, 7.5, 6.519], [5.706, 1.906, 5.912], [0.191, 9.733, 6.526], [2.17, 0.05, 5.167], [8.631, 1.666, 6.12], [6.358, 6.526, 10.483], [3.395, 6.084, 9.786], [9.533, 9.768, 7.669], [0.518, 5.004, 13.354], [4.379, 6.017, 5.906], [0.986, 4.971, 10.815], [1.183, 1.844, 6.745], [1.381, 1.51, 10.334], [9.38, 3.292, 12.125], [8.677, 1.854, 11.862], [5.341, 3.475, 5.648], [5.488, 10.135, 9.475], [6.94, 5.428, 13.16], [3.704, 10.429, 7.422], [3.813, 7.754, 7.875], [3.986, 9.9, 11.784], [10.144, 7.064, 10.081], [9.352, 4.511, 7.313], [2.787, 3.875, 6.009], [1.518, 5.666, 12.229], [4.206, 8.718, 5.529], [9.652, 4.164, 13.449], [10.424, 10.064, 8.959], [8.375, 5.058, 13.799], [9.991, 3.068, 14.638], [2.78, 9.294, 14.176], [7.197, 1.58, 5.37], [5.396, 7.805, 10.756], [4.212, 4.722, 9.579], [7.283, 6.174, 11.764], [8.646, 0.603, 7.362], [5.642, 5.095, 10.213], [1.56, 3.396, 6.956], [2.054, 3.38, 8.502], [2.625, 7.113, 8.84], [3.01, 5.477, 12.758], [0.755, 8.087, 10.808], [2.57, 2.461, 9.733], [1.996, 8.29, 9.751], [7.62, 7.162, 7.668], [9.89, 1.242, 5.127], [4.726, 0.668, 8.452], [5.297, 9.424, 10.957], [3.453, 3.606, 10.494], [8.622, 8.436, 7.665], [0.189, 0.384, 10.311], [7.248, 6.863, 9.191], [3.743, 1.448, 9.406], [6.563, 1.55, 14.092], [9.582, 4.357, 8.909], [0.354, 4.46, 6.677], [0.382, 9.598, 11.315], [4.675, 0.869, 5.192], [4.265, 4.461, 6.361], [9.318, 1.188, 10.561], [3.661, 10.243, 5.797], [1.31, 6.18, 8.393], [8.454, 5.859, 7.084], [1.217, 7.259, 12.115], [5.608, 1.663, 7.529], [7.094, 2.128, 11.649], [6.298, 7.531, 6.781], [1.811, 3.022, 19.297], [6.709, 1.26, 23.602], [0.231, 6.65, 18.221], [5.271, 1.259, 22.076], [8.885, 9.275, 16.43], [10.527, 4.754, 22.072], [6.383, 10.008, 21.789], [9.154, 4.753, 23.54], [3.858, 6.514, 21.597], [10.521, 1.258, 22.073], [2.144, -0.134, 18.79], [5.269, 8.26, 22.082], [3.856, 10.012, 21.594], [7.856, 10.007, 23.174], [9.116, 2.998, 21.589], [4.142, 6.459, 19.459], [7.859, 6.506, 23.174], [7.86, 3.003, 23.172], [2.896, 5.279, 18.542], [5.599, 6.471, 17.963], [3.898, 8.264, 23.554], [1.137, 8.485, 18.516], [7.76, 3.892, 16.339], [9.109, 6.508, 21.59], [3.933, 9.887, 19.413], [8.831, -0.145, 19.521], [1.457, 8.259, 23.601], [0.897, 4.632, 16.436], [2.606, 6.508, 23.179], [1.008, 4.726, 18.341], [6.392, 3.007, 21.781], [10.482, 1.044, 19.922], [8.93, 0.905, 15.825], [3.938, 3.0, 19.339], [1.143, 3.006, 21.781], [6.715, 4.755, 23.602], [1.118, 1.491, 18.206], [4.672, 9.24, 17.477], [9.959, 2.891, 17.985], [2.608, 3.006, 23.175], [0.979, 1.583, 16.017], [2.768, 8.018, 19.509], [1.136, 6.508, 21.788], [5.228, 8.321, 19.907], [1.134, 10.009, 21.788], [9.035, 6.638, 19.409], [2.604, 10.01, 23.178], [9.15, 8.258, 23.544], [8.26, 7.521, 17.347], [6.529, 8.3, 18.213], [3.899, 1.259, 23.55], [3.865, 3.005, 21.593], [6.4, 4.555, 17.53], [6.384, 6.509, 21.79], [1.463, 4.756, 23.601], [10.52, 8.259, 22.074], [5.276, 4.756, 22.077], [10.29, 8.347, 20.007], [10.187, 4.782, 19.958], [7.785, 8.266, 19.761], [9.106, 10.009, 21.587], [7.86, 4.858, 19.048], [4.67, 1.181, 19.907], [6.71, 8.258, 23.604], [2.039, 8.593, 16.678], [2.974, 3.565, 14.729], [1.457, 1.262, 23.603], [7.956, 1.591, 19.521], [4.212, 5.307, 14.369], [5.049, 4.217, 15.881], [3.903, 4.757, 23.546], [9.15, 1.253, 23.547], [1.521, 1.101, 13.338], [3.868, 1.04, 15.053], [8.8, 3.239, 19.632], [5.292, 9.486, 14.502], [4.51, 1.865, 12.563], [4.993, 4.708, 20.005], [1.305, 3.35, 15.303], [10.201, 9.946, 17.876], [3.128, 2.163, 17.528], [7.934, 9.023, 14.669], [5.97, 4.046, 13.057], [7.522, 10.0, 17.716], [8.986, 2.657, 16.396], [10.464, 0.705, 14.504], [3.324, 0.463, 13.37], [9.019, 0.829, 13.104], [3.774, 6.916, 15.46], [6.597, 9.78, 11.931], [10.505, 9.51, 15.007], [6.795, 10.137, 13.778], [5.494, 2.975, 18.082], [4.064, 2.627, 16.039], [5.953, 6.298, 14.049], [3.604, 8.709, 15.765]]}, "run_times": ["melt and quench of 2 cells with the learned potential PET-MAD, 64 runs (168 atoms): 3,096 to 5,842 s each on 4 vCPUs (AMD EPYC, Intel Xeon).", "r²SCAN relaxation, 127 runs (168 atoms): 116 to 860 s each on 16 vCPUs (AMD EPYC, Intel Xeon).", "HSE06 single point, 4 runs (168 atoms): 423 to 811 s each on 16 vCPUs (AMD EPYC, Intel Xeon)."]}